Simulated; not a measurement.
{"series": "A molecule breaks one of its bonds on a bare surface (the surface: bare amorphous InGaZnO₄)", "what_changes": "the etchant", "about": "These values are gathered from the members' own records, and the series may have further members that aren't given here. A pair of members is compared in the methods that have both. The methods disagree on it if two put it in opposite orders, each by more than any stated margin, and it's otherwise too close to tell if one is within that margin. Signs are counted likewise. A percentage is null where the mean size is within the margin. Agreement between methods doesn't show that they're right.", "quantities": [{"quantity": "the barrier from the lowest earlier minimum on the surface to the saddle, in eV", "methods_and_checks": ["Plane-wave PAW DFT on slabs in the DFT code, with no zero-point terms. A learned potential proposed the structures, r²SCAN+rVV10 converged them, and any other method is a single point on those. This sort of step hasn't been checked against measurements. Where 17 saddles from the same search were set against experiments, mostly for small molecules on silicon and metals, r²SCAN+rVV10's energy from the gas was off by 0.38 eV on average (70% of their mean size), and too low in 16. RPBE has no dispersion term, so can put a state that dispersion binds, as it does a large adsorbed molecule, far too high. The methods' agreement is therefore also counted without it."], "members": [{"member": "CCl₄", "note": "Its own record lists a doubt. Its saddle is very loose, or another motion's.", "r²SCAN+rVV10": 0.44, "HSE06-D3(BJ)": 0.62, "rev-vdW-DF2": 0.4, "RPBE": 0.27}, {"member": "CHF₃", "note": "Its own record lists a doubt. Its saddle is very loose, or another motion's. Its path leads to CHF₂ (on 1 O) + F (on 1 Ga), in a form 0.78 eV above the lowest product found in r²SCAN+rVV10. The barrier to that one wasn't calculated. By intermediate 3, before the gas splits, the slab's own bonds have changed (Zn62–O66, O72–Zn73 and O80–Ga81 formed, and Zn62–O80, Zn73–O80 and O79–Ga81 parted). The highest saddle comes before the splitting's own, which lies at +0.17 eV in r²SCAN+rVV10. At saddle 2 O79–C94 is 2.24 Å and the angle O79–C94–F96 is 150°, so O79 attacks from behind the bond. ", "r²SCAN+rVV10": 1.0, "HSE06-D3(BJ)": 1.15, "rev-vdW-DF2": 0.93, "RPBE": 1.09, "ωB97M-V": 1.12}, {"member": "CH₃Cl", "note": "Its own record lists a doubt.", "r²SCAN+rVV10": 0.55, "HSE06-D3(BJ)": 0.69, "rev-vdW-DF2": 0.56, "RPBE": 0.72, "ωB97M-V": 0.7}, {"member": "CH₃F", "note": "Its own record lists a doubt. At the saddle O82–C94 is 2.06 Å and the angle O82–C94–F98 is 167°, so O82 attacks from behind the bond. ", "r²SCAN+rVV10": 0.85, "HSE06-D3(BJ)": 1.04, "rev-vdW-DF2": 0.85, "RPBE": 1.06, "ωB97M-V": 1.0}], "agreement": {"margin": 0.03, "all methods but RPBE": {"on_each_member's_sign": {"agree": 4, "disagree": 0}, "on_each_pair's_order": {"agree": 6, "disagree": 0}}, "all methods": {"on_each_member's_sign": {"agree": 4, "disagree": 0}, "on_each_pair's_order": {"agree": 5, "disagree": 0, "too_close_to_tell": 1}}, "HSE06-D3(BJ) against r²SCAN+rVV10": {"on_each_member's_sign": {"agree": 4, "disagree": 0}, "on_each_pair's_order": {"agree": 6, "disagree": 0}, "mean_difference": 0.165, "mean_absolute_difference_as_percent_of_the_mean_size": 23.2, "mean_absolute_difference_in_changes_between_members_as_percent_of_their_mean_size": 9.1}, "rev-vdW-DF2 against r²SCAN+rVV10": {"on_each_member's_sign": {"agree": 4, "disagree": 0}, "on_each_pair's_order": {"agree": 6, "disagree": 0}, "mean_difference": -0.025, "mean_absolute_difference_as_percent_of_the_mean_size": 4.2, "mean_absolute_difference_in_changes_between_members_as_percent_of_their_mean_size": 14.1}, "ωB97M-V against r²SCAN+rVV10": {"on_each_member's_sign": {"agree": 3, "disagree": 0}, "on_each_pair's_order": {"agree": 3, "disagree": 0}, "mean_difference": 0.14, "mean_absolute_difference_as_percent_of_the_mean_size": 17.5, "mean_absolute_difference_in_changes_between_members_as_percent_of_their_mean_size": 6.7}, "RPBE against r²SCAN+rVV10": {"on_each_member's_sign": {"agree": 4, "disagree": 0}, "on_each_pair's_order": {"agree": 5, "disagree": 0, "too_close_to_tell": 1}, "mean_difference": 0.075, "mean_absolute_difference_as_percent_of_the_mean_size": 22.5, "mean_absolute_difference_in_changes_between_members_as_percent_of_their_mean_size": 61.6}}}, {"quantity": "the largest rise on the whole way from the reactants to the products, any desorption included, in eV", "methods_and_checks": ["Plane-wave PAW DFT on slabs in the DFT code, with no zero-point terms. A learned potential proposed the structures, r²SCAN+rVV10 converged them, and any other method is a single point on those. This sort of step hasn't been checked against measurements. Where 17 saddles from the same search were set against experiments, mostly for small molecules on silicon and metals, r²SCAN+rVV10's energy from the gas was off by 0.38 eV on average (70% of their mean size), and too low in 16. RPBE has no dispersion term, so can put a state that dispersion binds, as it does a large adsorbed molecule, far too high. The methods' agreement is therefore also counted without it."], "members": [{"member": "CCl₄", "note": "Its own record lists a doubt. Its saddle is very loose, or another motion's.", "r²SCAN+rVV10": 0.44, "HSE06-D3(BJ)": 0.62, "rev-vdW-DF2": 0.4, "RPBE": 0.42}, {"member": "CHF₃", "note": "Its own record lists a doubt. Its saddle is very loose, or another motion's. Its path leads to CHF₂ (on 1 O) + F (on 1 Ga), in a form 0.78 eV above the lowest product found in r²SCAN+rVV10. The barrier to that one wasn't calculated. By intermediate 3, before the gas splits, the slab's own bonds have changed (Zn62–O66, O72–Zn73 and O80–Ga81 formed, and Zn62–O80, Zn73–O80 and O79–Ga81 parted). The highest saddle comes before the splitting's own, which lies at +0.17 eV in r²SCAN+rVV10. At saddle 2 O79–C94 is 2.24 Å and the angle O79–C94–F96 is 150°, so O79 attacks from behind the bond. ", "r²SCAN+rVV10": 1.0, "HSE06-D3(BJ)": 1.15, "rev-vdW-DF2": 0.93, "RPBE": 1.09, "ωB97M-V": 1.12}, {"member": "CH₃Cl", "note": "Its own record lists a doubt.", "r²SCAN+rVV10": 0.55, "HSE06-D3(BJ)": 0.69, "rev-vdW-DF2": 0.56, "RPBE": 0.72, "ωB97M-V": 0.7}, {"member": "CH₃F", "note": "Its own record lists a doubt. At the saddle O82–C94 is 2.06 Å and the angle O82–C94–F98 is 167°, so O82 attacks from behind the bond. ", "r²SCAN+rVV10": 0.85, "HSE06-D3(BJ)": 1.04, "rev-vdW-DF2": 0.85, "RPBE": 1.06, "ωB97M-V": 1.0}], "agreement": {"margin": 0.03, "all methods but RPBE": {"on_each_member's_sign": {"agree": 4, "disagree": 0}, "on_each_pair's_order": {"agree": 6, "disagree": 0}}, "all methods": {"on_each_member's_sign": {"agree": 4, "disagree": 0}, "on_each_pair's_order": {"agree": 5, "disagree": 0, "too_close_to_tell": 1}}, "HSE06-D3(BJ) against r²SCAN+rVV10": {"on_each_member's_sign": {"agree": 4, "disagree": 0}, "on_each_pair's_order": {"agree": 6, "disagree": 0}, "mean_difference": 0.165, "mean_absolute_difference_as_percent_of_the_mean_size": 23.2, "mean_absolute_difference_in_changes_between_members_as_percent_of_their_mean_size": 9.1}, "rev-vdW-DF2 against r²SCAN+rVV10": {"on_each_member's_sign": {"agree": 4, "disagree": 0}, "on_each_pair's_order": {"agree": 6, "disagree": 0}, "mean_difference": -0.025, "mean_absolute_difference_as_percent_of_the_mean_size": 4.2, "mean_absolute_difference_in_changes_between_members_as_percent_of_their_mean_size": 14.1}, "ωB97M-V against r²SCAN+rVV10": {"on_each_member's_sign": {"agree": 3, "disagree": 0}, "on_each_pair's_order": {"agree": 3, "disagree": 0}, "mean_difference": 0.14, "mean_absolute_difference_as_percent_of_the_mean_size": 17.5, "mean_absolute_difference_in_changes_between_members_as_percent_of_their_mean_size": 6.7}, "RPBE against r²SCAN+rVV10": {"on_each_member's_sign": {"agree": 4, "disagree": 0}, "on_each_pair's_order": {"agree": 5, "disagree": 0, "too_close_to_tell": 1}, "mean_difference": 0.113, "mean_absolute_difference_as_percent_of_the_mean_size": 17.3, "mean_absolute_difference_in_changes_between_members_as_percent_of_their_mean_size": 38.9}}}, {"quantity": "the saddle's energy from the gas, in eV", "methods_and_checks": ["Plane-wave PAW DFT on slabs in the DFT code, with no zero-point terms. A learned potential proposed the structures, r²SCAN+rVV10 converged them, and any other method is a single point on those. This sort of step hasn't been checked against measurements. Where 17 saddles from the same search were set against experiments, mostly for small molecules on silicon and metals, r²SCAN+rVV10's energy from the gas was off by 0.38 eV on average (70% of their mean size), and too low in 16. RPBE has no dispersion term, so can put a state that dispersion binds, as it does a large adsorbed molecule, far too high. The methods' agreement is therefore also counted without it."], "members": [{"member": "CCl₄", "note": "Its own record lists a doubt. Its saddle is very loose, or another motion's.", "r²SCAN+rVV10": -0.6, "HSE06-D3(BJ)": -0.35, "rev-vdW-DF2": -0.39, "RPBE": 0.42}, {"member": "CHF₃", "note": "Its own record lists a doubt. Its saddle is very loose, or another motion's. Its path leads to CHF₂ (on 1 O) + F (on 1 Ga), in a form 0.78 eV above the lowest product found in r²SCAN+rVV10. The barrier to that one wasn't calculated. By intermediate 3, before the gas splits, the slab's own bonds have changed (Zn62–O66, O72–Zn73 and O80–Ga81 formed, and Zn62–O80, Zn73–O80 and O79–Ga81 parted). The highest saddle comes before the splitting's own, which lies at +0.17 eV in r²SCAN+rVV10. At saddle 2 O79–C94 is 2.24 Å and the angle O79–C94–F96 is 150°, so O79 attacks from behind the bond. ", "r²SCAN+rVV10": 0.25, "HSE06-D3(BJ)": 0.53, "rev-vdW-DF2": 0.39, "RPBE": 1.06, "ωB97M-V": 0.38}, {"member": "CH₃Cl", "note": "Its own record lists a doubt.", "r²SCAN+rVV10": -0.46, "HSE06-D3(BJ)": -0.29, "rev-vdW-DF2": -0.28, "RPBE": 0.42, "ωB97M-V": -0.27}, {"member": "CH₃F", "note": "Its own record lists a doubt. At the saddle O82–C94 is 2.06 Å and the angle O82–C94–F98 is 167°, so O82 attacks from behind the bond. ", "r²SCAN+rVV10": 0.02, "HSE06-D3(BJ)": 0.29, "rev-vdW-DF2": 0.18, "RPBE": 0.8, "ωB97M-V": 0.17}], "agreement": {"margin": 0.03, "all methods but RPBE": {"on_each_member's_sign": {"agree": 3, "disagree": 0, "too_close_to_tell": 1}, "on_each_pair's_order": {"agree": 6, "disagree": 0}}, "all methods": {"on_each_member's_sign": {"agree": 1, "disagree": 2, "too_close_to_tell": 1}, "on_each_pair's_order": {"agree": 5, "disagree": 0, "too_close_to_tell": 1}}, "HSE06-D3(BJ) against r²SCAN+rVV10": {"on_each_member's_sign": {"agree": 3, "disagree": 0, "too_close_to_tell": 1}, "on_each_pair's_order": {"agree": 6, "disagree": 0}, "mean_difference": 0.242, "mean_absolute_difference_as_percent_of_the_mean_size": 72.9, "mean_absolute_difference_in_changes_between_members_as_percent_of_their_mean_size": 11.6}, "rev-vdW-DF2 against r²SCAN+rVV10": {"on_each_member's_sign": {"agree": 3, "disagree": 0, "too_close_to_tell": 1}, "on_each_pair's_order": {"agree": 6, "disagree": 0}, "mean_difference": 0.172, "mean_absolute_difference_as_percent_of_the_mean_size": 51.9, "mean_absolute_difference_in_changes_between_members_as_percent_of_their_mean_size": 7.6}, "ωB97M-V against r²SCAN+rVV10": {"on_each_member's_sign": {"agree": 2, "disagree": 0, "too_close_to_tell": 1}, "on_each_pair's_order": {"agree": 3, "disagree": 0}, "mean_difference": 0.157, "mean_absolute_difference_as_percent_of_the_mean_size": 64.4, "mean_absolute_difference_in_changes_between_members_as_percent_of_their_mean_size": 8.5}, "RPBE against r²SCAN+rVV10": {"on_each_member's_sign": {"agree": 1, "disagree": 2, "too_close_to_tell": 1}, "on_each_pair's_order": {"agree": 5, "disagree": 0, "too_close_to_tell": 1}, "mean_difference": 0.873, "mean_absolute_difference_as_percent_of_the_mean_size": 262.4, "mean_absolute_difference_in_changes_between_members_as_percent_of_their_mean_size": 26.1}}}, {"quantity": "the adsorption energy, in eV", "methods_and_checks": ["Plane-wave PAW DFT on slabs in the DFT code, with no zero-point terms. A learned potential proposed the structures, r²SCAN+rVV10 converged them, and any other method is a single point on those. This sort of step hasn't been checked against measurements. Where 17 saddles from the same search were set against experiments, mostly for small molecules on silicon and metals, r²SCAN+rVV10's energy from the gas was off by 0.38 eV on average (70% of their mean size), and too low in 16. RPBE has no dispersion term, so can put a state that dispersion binds, as it does a large adsorbed molecule, far too high. The methods' agreement is therefore also counted without it."], "members": [{"member": "CCl₄", "note": "Its own record lists a doubt.", "r²SCAN+rVV10": -1.04, "HSE06-D3(BJ)": -0.97, "rev-vdW-DF2": -0.79, "RPBE": 0.16}, {"member": "CHF₃", "note": "Its own record lists a doubt.", "r²SCAN+rVV10": -0.75, "HSE06-D3(BJ)": -0.62, "rev-vdW-DF2": -0.54, "RPBE": -0.03, "ωB97M-V": -0.74}, {"member": "CH₃Cl", "note": "Its own record lists a doubt.", "r²SCAN+rVV10": -1.01, "HSE06-D3(BJ)": -0.98, "rev-vdW-DF2": -0.84, "RPBE": -0.3, "ωB97M-V": -0.98}, {"member": "CH₃F", "note": "Its own record lists a doubt.", "r²SCAN+rVV10": -0.83, "HSE06-D3(BJ)": -0.75, "rev-vdW-DF2": -0.67, "RPBE": -0.26, "ωB97M-V": -0.83}], "agreement": {"margin": 0.03, "all methods but RPBE": {"on_each_member's_sign": {"agree": 4, "disagree": 0}, "on_each_pair's_order": {"agree": 5, "disagree": 0, "too_close_to_tell": 1}}, "all methods": {"on_each_member's_sign": {"agree": 2, "disagree": 1, "too_close_to_tell": 1}, "on_each_pair's_order": {"agree": 3, "disagree": 2, "too_close_to_tell": 1}}, "HSE06-D3(BJ) against r²SCAN+rVV10": {"on_each_member's_sign": {"agree": 4, "disagree": 0}, "on_each_pair's_order": {"agree": 5, "disagree": 0, "too_close_to_tell": 1}, "mean_difference": 0.0775, "mean_absolute_difference_as_percent_of_the_mean_size": 8.5, "mean_absolute_difference_in_changes_between_members_as_percent_of_their_mean_size": 29.5}, "rev-vdW-DF2 against r²SCAN+rVV10": {"on_each_member's_sign": {"agree": 4, "disagree": 0}, "on_each_pair's_order": {"agree": 5, "disagree": 0, "too_close_to_tell": 1}, "mean_difference": 0.197, "mean_absolute_difference_as_percent_of_the_mean_size": 21.8, "mean_absolute_difference_in_changes_between_members_as_percent_of_their_mean_size": 29.5}, "ωB97M-V against r²SCAN+rVV10": {"on_each_member's_sign": {"agree": 3, "disagree": 0}, "on_each_pair's_order": {"agree": 3, "disagree": 0}, "mean_difference": 0.0133, "mean_absolute_difference_as_percent_of_the_mean_size": 1.5, "mean_absolute_difference_in_changes_between_members_as_percent_of_their_mean_size": 11.5}, "RPBE against r²SCAN+rVV10": {"on_each_member's_sign": {"agree": 2, "disagree": 1, "too_close_to_tell": 1}, "on_each_pair's_order": {"agree": 3, "disagree": 2, "too_close_to_tell": 1}, "mean_difference": 0.8, "mean_absolute_difference_as_percent_of_the_mean_size": 88.2, "mean_absolute_difference_in_changes_between_members_as_percent_of_their_mean_size": 181.0}}}, {"quantity": "the reaction energy, in eV", "methods_and_checks": ["Plane-wave PAW DFT on slabs in the DFT code, with no zero-point terms. A learned potential proposed the structures, r²SCAN+rVV10 converged them, and any other method is a single point on those. This sort of step hasn't been checked against measurements. Where 17 saddles from the same search were set against experiments, mostly for small molecules on silicon and metals, r²SCAN+rVV10's energy from the gas was off by 0.38 eV on average (70% of their mean size), and too low in 16. RPBE has no dispersion term, so can put a state that dispersion binds, as it does a large adsorbed molecule, far too high. The methods' agreement is therefore also counted without it. A member's note names its product. In a plain one just one of the gas's bonds has parted, no halogen has taken the site of one of the surface's anions, and no two of those have bonded. A product that has reacted further can lie far lower, and so doesn't compare with plain ones."], "members": [{"member": "CCl₄", "note": "Its own record lists a doubt. Its path ends as CCl₃ (on 1 Ga and 1 O) + Cl (on 2 Zn). It's to the lowest product found, which is at another bond or site than the path. The path's own is -3.05 eV in r²SCAN+rVV10. The lowest product also has Zn60–O61 parted, which its energy includes. The lowest product found with no other bond of the gas parted is CCl₃ (on 1 O and 1 Zn) + Cl (on 2 Zn).", "r²SCAN+rVV10": -3.44, "HSE06-D3(BJ)": -3.39, "rev-vdW-DF2": -2.88, "RPBE": -1.65}, {"member": "CHF₃", "note": "Its own record lists a doubt. Its path ends as CHF₂ (on 1 O) + F (on 1 Ga), with the surface's Zn62–O66, O72–Zn73 and O80–Ga81 formed, and Zn62–O80 and O79–Ga81 parted. It's to the lowest product found, which is at another bond or site than the path. The path's own is -1.51 eV in r²SCAN+rVV10. The lowest product also has O66–Ga81 parted, which its energy includes. The lowest product found with no other bond of the gas parted is CHF₂ (on 1 O and 1 Zn) + F (on 1 Ga).", "r²SCAN+rVV10": -2.29, "HSE06-D3(BJ)": -2.1, "rev-vdW-DF2": -1.9, "RPBE": -1.33, "ωB97M-V": -2.25}, {"member": "CH₃Cl", "note": "Its own record lists a doubt. Its path ends as CH₃ (on 1 O) + Cl (on 2 Zn).", "r²SCAN+rVV10": -2.35, "HSE06-D3(BJ)": -2.38, "rev-vdW-DF2": -2.02, "RPBE": -1.41, "ωB97M-V": -2.43}, {"member": "CH₃F", "note": "Its own record lists a doubt. Its path ends as CH₃ (on 1 O) + F (on 2 Zn). It's to the lowest product found, which is at another bond or site than the path. The path's own is -1.94 eV in r²SCAN+rVV10. The lowest product also has In64–O72 formed, which its energy includes. r²SCAN+rVV10 chose that product, and in HSE06-D3(BJ), rev-vdW-DF2, RPBE and ωB97M-V the record's other one is lower. The lowest product found with no other bond of the gas parted and none of the gas's atoms under the surface is CH₃ (on 1 O) + F (on 1 Ga and 1 In and 1 Zn). DFT also met a lower product, in which one of the gas's atoms lies under the surface, for a reaction energy of -2.03 eV in r²SCAN+rVV10.", "r²SCAN+rVV10": -1.97, "HSE06-D3(BJ)": -1.71, "rev-vdW-DF2": -1.52, "RPBE": -0.67, "ωB97M-V": -1.93}], "agreement": {"margin": 0.03, "all methods but RPBE": {"on_each_member's_sign": {"agree": 4, "disagree": 0}, "on_each_pair's_order": {"agree": 6, "disagree": 0}}, "all methods": {"on_each_member's_sign": {"agree": 4, "disagree": 0}, "on_each_pair's_order": {"agree": 6, "disagree": 0}}, "HSE06-D3(BJ) against r²SCAN+rVV10": {"on_each_member's_sign": {"agree": 4, "disagree": 0}, "on_each_pair's_order": {"agree": 6, "disagree": 0}, "mean_difference": 0.117, "mean_absolute_difference_as_percent_of_the_mean_size": 5.3, "mean_absolute_difference_in_changes_between_members_as_percent_of_their_mean_size": 22.6}, "rev-vdW-DF2 against r²SCAN+rVV10": {"on_each_member's_sign": {"agree": 4, "disagree": 0}, "on_each_pair's_order": {"agree": 6, "disagree": 0}, "mean_difference": 0.433, "mean_absolute_difference_as_percent_of_the_mean_size": 17.2, "mean_absolute_difference_in_changes_between_members_as_percent_of_their_mean_size": 16.8}, "ωB97M-V against r²SCAN+rVV10": {"on_each_member's_sign": {"agree": 3, "disagree": 0}, "on_each_pair's_order": {"agree": 3, "disagree": 0}, "mean_difference": 0.0, "mean_absolute_difference_as_percent_of_the_mean_size": 2.4, "mean_absolute_difference_in_changes_between_members_as_percent_of_their_mean_size": 31.6}, "RPBE against r²SCAN+rVV10": {"on_each_member's_sign": {"agree": 4, "disagree": 0}, "on_each_pair's_order": {"agree": 6, "disagree": 0}, "mean_difference": 1.25, "mean_absolute_difference_as_percent_of_the_mean_size": 49.7, "mean_absolute_difference_in_changes_between_members_as_percent_of_their_mean_size": 64.7}}}]}